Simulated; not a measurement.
{"formula": "HfV2Pd9", "space_group": "P4/mmm", "property": "magnetocrystalline anisotropy and orbital moments", "method": {"name": "r²SCAN with spin–orbit coupling, in the projected form, by second variation, summed by tetrahedra", "program": "dft", "known_error": "On 20 ferromagnetic metals in our tests, given their measured structures and orders, it had the measured easy direction for 16 and the anisotropy constant within a factor of two for 10, but another order can reverse its sign. r²SCAN has no unique form for spins that can tilt. On 60 random magnets with small cells, in the DFT code but with smearing, older PAW data and coarser k-meshes, the spin–orbit part in its multicollinear form, which we trust less, differed from the projected form's by a median of 21%, and had the other sign for 6. In the projected form, second variation came within 10% of self-consistent runs for 56 of the 58 of those that had both."}, "notes": ["The anisotropy is for 0 K, and includes the dipolar energy.", "The remaining notes are on the crystal's structure and ground state.", "r²SCAN can give a metal moments that are too large, or that the real one lacks, and can choose the wrong order."], "caution": "Some of these results are doubtful; see the notes after them.", "structure": {"cell": {"a": 3.924, "c": 11.714}, "sites": [["Hf", "1a", 0, 0, 0], ["V", "2g", 0, 0, 0.3397], ["Pd", "1c", 0.5, 0.5, 0], ["Pd", "2e", 0, 0.5, 0.5], ["Pd", "2h", 0.5, 0.5, 0.3348], ["Pd", "4i", 0, 0.5, 0.1709]], "relaxed_in": "r²SCAN", "starting_structure": "a calculated one from the Alexandria database"}, "values": {"anisotropy_constant_MJ_per_m3": 0.027, "anisotropy_energy_meV_per_magnetic_atom": 0.015, "easy_axis": "c", "direction_is_clear_of_the_k_point_error": false}, "ground_state": {"method": "r²SCAN", "program": "dft", "energy_above_hull_meV_per_atom": 4, "magnetic_order": "antiferromagnetic"}, "notes_on_the_results": {"notes": ["In the calculated order, spins are opposed in all of the V–V pairs at 3.76 Å and in all at 3.92 Å. The real crystal's pattern can be another.", "Spin–orbit coupling is added to the collinear state by second variation. In r²SCAN the spin moments within atomic spheres are V ±1.87 μB.", "The easy axis comes out as c. Spins at right angles to it, along a, cost 0.0152 meV per magnetic atom more, so K = 0.0270 MJ/m³, to within about 0.0192 from the k-points and how they are summed. K is too near its error, so which direction is easier isn't settled.", "In meV per magnetic atom, the energy along a less that along c is made of −0.0029 from spin–orbit coupling in second variation with smearing, +0.0157 from removing the smearing and +0.0024 from the dipolar fields between the atoms (without a sample's shape). Half the change in each element's spin–orbit energy is Hf +0.0296, V +0.0170, Pd −0.0538. That splits what two elements cause together equally between them, and would add up to the first part if second order were exact. The shares leave out what removing the smearing adds, so they are at best a rough guide to which element causes the anisotropy.", "Orbital moments projected on orthogonalised (Löwdin) atomic orbitals are all under 0.002 μB.", "The elements' parts nearly cancel, so second variation may be far off a self-consistent result.", "The dipolar part is summed over the spin density of the run without spin–orbit coupling. It leaves out each atom's field on itself, taking an atom to be all the points that lie nearest to it. With touching spheres as the atoms, it would be +0.0022 meV per magnetic atom, in place of +0.0024.", "In its projected form, r²SCAN sees the spin density only along the direction that is being tested, so a tilt of the spins away from that direction has no exchange field.", "By the DFT code's own check, second variation's spin–orbit part may be off even in sign, through terms of higher order in the coupling or too coarse a k-mesh.", "The finest k-mesh has 1,024 points. The directions' energies are summed on it by tetrahedra, which have no smearing but converge more slowly with the k-mesh. The density, the spin and orbital moments and the elements' shares have a Gaussian smearing of 0.1 eV. The PAW data and the cutoff, of 429 eV, are the defaults of the DFT code."]}, "run_times": {"this_property": ["r²SCAN single point (24 atoms, 128 k-points, spin-polarised): 85 s on 8 vCPUs (Intel Xeon).", "NumPy and SciPy, dipolar sum over the spin density: 17 s on 8 vCPUs (Intel Xeon).", "r²SCAN single point with force-theorem magnetic anisotropy, continued from the converged state, 2 runs (24 atoms, 128 k-points, spin-polarised): 4.9 min and 14 min (1,024-point k-mesh for the non-self-consistent bands) on 8 vCPUs (Intel Xeon).", "Together these used 2.7 vCPU-hours."]}}